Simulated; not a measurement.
{"formula": "CsB3H8", "space_group": "Cmcm", "property": "orbital make-up of the electronic states", "method": {"name": "r²SCAN, with Löwdin's projections of the states", "program": "our DFT code", "known_error": "In our tests on 61 crystals, our DFT code and VASP agreed within 0.05 eV on a centre and 1 point on a share nine times in ten, but another choice of orbitals often changes a share by 10 to 60% of itself, and typically moves a centre by 0.1 eV, or by 0.3 for an early metal's d and 0.7 for a metal's p."}, "notes": ["Our DFT code projects the states on free atoms' orbitals, made orthogonal by Löwdin's method, and our own script averages over energy, so counts and shares are approximate.", "A shell's centre is the mean energy of the middle 80% of its filled states, over all its element's atoms, and its marks are the means around their 10% and 90% points. Its count includes its share of the bonds, so a formally empty shell has one too.", "Energies are from the valence-band top, and states are counted down to −12 eV, or −17 for Cs 5p and B 2p. A shell may have gaps between its marks, so its centre is a mean and needn't be a level. Weight in a distant band can pull a mark far out, and the centre too.", "The shares of the highest filled and the lowest empty state are means over any states that are degenerate with them. Those within 0.3 eV can differ, since a flatter band nearby can outweigh that state.", "The empty d shell of Cs isn't projected on, so the other atoms' shares take in part of that weight.", "These states are calculated without spin–orbit coupling, which would split Cs 5p.", "The remaining notes are on the crystal's structure and ground state.", "The crystal's relaxation began in space group Ama2 with 24 atoms in the primitive cell, and ended within 0.03 Å of the higher symmetry of space group Cmcm.", "The gap in r²SCAN is typically 20 to 30% too narrow, by our tests."], "caution": "Some of these results are doubtful; see the notes after them.", "values": {"filled_shells": {"Cs 5p": {"electrons_per_atom": 6.0, "centre_eV": -5.97, "lower_mark_eV": -6.4, "upper_mark_eV": -4.9}, "B 2p": {"electrons_per_atom": 2.6, "centre_eV": -1.91, "lower_mark_eV": -6.2, "upper_mark_eV": -0.2}, "H 1s": {"electrons_per_atom": 0.9, "centre_eV": -2.55, "lower_mark_eV": -7.8, "upper_mark_eV": -0.3}}, "shares_within_0.3_eV_of_the_valence_band_top_percent": {"B 2p": 59, "H 1s": 38, "the rest": 3}, "shares_within_0.3_eV_of_the_conduction_band_bottom_percent": {"B 2p": 27, "H 1s": 24, "the rest": 49}, "shares_of_the_highest_filled_state_percent": {"B 2p": 60, "H 1s": 36, "the rest": 3}, "shares_of_the_lowest_empty_state_percent": {"H 1s": 41, "B 2p": 24, "the rest": 35}}, "structure": {"cell": {"a": 7.37, "b": 8.6, "c": 8.83}, "sites": [["Cs", "4c", 0, 0.1777, 0.25], ["B", "4c", 0, 0.6008, 0.25], ["B", "8f", 0, 0.2217, 0.6479], ["H", "8f", 0, 0.3552, 0.5888], ["H", "8g", 0.1366, 0.5244, 0.25], ["H", "16h", 0.1385, 0.1639, 0.6013]], "relaxed_in": "r²SCAN", "starting_structure": "a measured one from the Crystallography Open Database"}, "ground_state": {"method": "r²SCAN", "program": "our DFT code", "energy_above_hull_meV_per_atom": 41, "magnetic_order": "none"}, "notes_on_the_results": {"notes": ["The highest energy at which Cs 5p holds most of the states is −5.38 eV, and the next band begins 0.35 eV above that.", "The rest of the states lies in shells that aren't named, such as most elements' outer s, or in no orbital, as between the atoms. At the conduction-band bottom it is so large that the named shells are a poor description. Most metals' empty p shells aren't projected on, so their neighbours' counts and shares take in part of that weight."]}, "run_times": {"this_property": ["Our DFT code, r²SCAN single point with density of states (24 atoms, 75 k-points, 700-point k-mesh for the density of states): 17 s on 16 vCPUs (AMD EPYC)."]}}